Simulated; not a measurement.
{"formula": "Cu2HgSiSe4", "space_group": "Pmn2_1", "property": "band gap's change with temperature", "method": {"name": "the non-adiabatic theory of Allen, Heine and Cardona, with r²SCAN's electrons and harmonic phonons from displaced atoms in a supercell, and a learned potential's thermal expansion", "program": "VASP 6.6.1, with our DFT code for the Born charges, the electronic permittivity and the expansion's effect on the gap; UPET 0.3.1 for the learned potentials; phonopy 4.13.0 to test the phonons; and our own scripts for the force constants, the longest polar waves, Fröhlich's estimate and the expansion", "known_error": "In our tests on tetrahedral group IV, III–V and II–VI semiconductors, 12 slopes near 300 K were typically 12% off measurement, mostly too gentle, and 15 zero-point shifts 40% off (most against the values in Miglio et al., arXiv:2011.12765), mostly too large in size, but other crystals may err far more: in LiH the method missed nearly all of the gap's measured fall from 0 to 300 K."}, "notes": ["Each shift, and each change of the cell, is from the static crystal, whose atoms are at rest. A band edge's shift is positive upward in energy. The edges' wave vectors are the ground state's, and a real or warm crystal may order its valleys otherwise. Excitons, spin–orbit coupling and the phonons' anharmonicity are left out.", "The thermal expansion is by the quasi-harmonic approximation to first order, in the learned potential PET-OMAD, on a structure that the potential relaxed and DFT didn't. Its strains are put on the cell that is given, and DFT gives their effect on the gap.", "Such potentials' expansions are typically 10 to 20% off measurement, and sometimes far more, and they often err on which axis expands more.", "The phonons were calculated in one supercell, of 64 atoms and with one wave vector for its electrons, and interpolated to a mesh of 10×12×12, with a correction for longer polar waves.", "The interpolation has the atoms' dipoles but not their quadrupoles, which overstates the piezoelectric coupling to sound, and can steepen the gap's fall by a few hundredths of a meV/K.", "With Hg, spin–orbit coupling can change an edge and its shift.", "Fröhlich's binding, αħω, is what the field of the polar phonons alone would give a carrier at its band edge, and is only for comparison. Its mass is the square of the mean of √m over directions and over the edge's bands, a polar phonon's energy from the edge.", "The gap at 300 K is the ground state's gap without spin–orbit coupling plus the shift, so it has that gap's error.", "The remaining notes are on the crystal's structure and ground state.", "The ground state's two gaps alone don't show whether spin–orbit coupling has inverted the bands.", "r²SCAN puts Cu's and Ag's filled d levels too high, so such a compound's gap is typically 0.6 to 1.1 eV too narrow, and can close."], "caution": "Some of these results are doubtful; see the notes after them.", "structure": {"cell": {"a": 8.034, "b": 6.809, "c": 6.589}, "sites": [["Cu", "4b", 0.2519, 0.1736, 0], ["Hg", "2a", 0, 0.6493, 0.0021], ["Si", "2a", 0, 0.3213, 0.4941], ["Se", "2a", 0, 0.2885, 0.8426], ["Se", "2a", 0, 0.6492, 0.4067], ["Se", "4b", 0.2267, 0.1575, 0.3642]], "relaxed_in": "r²SCAN", "starting_structure": "a calculated one from the Materials Project"}, "values": {"slope_at_300_K_meV_per_K": -0.07, "zero_point_shift_meV": -42, "shift_at_300_K_meV": -49, "change_from_0_to_300_K_meV": -7, "band_gap_at_300_K_in_r²SCAN_eV": 0.25, "by_vibrations_at_a_fixed_lattice": {"slope_at_300_K_meV_per_K": 0.01, "zero_point_shift_meV": -26, "shift_at_300_K_meV": -16}, "by_thermal_expansion": {"slope_at_300_K_meV_per_K": -0.09, "zero_point_shift_meV": -15, "shift_at_300_K_meV": -33}, "valence_edge_at_a_fixed_lattice": {"at": "Γ", "slope_at_300_K_meV_per_K": -0.01, "zero_point_shift_meV": 13, "shift_at_300_K_meV": 6}, "conduction_edge_at_a_fixed_lattice": {"at": "Γ", "slope_at_300_K_meV_per_K": 0.0, "zero_point_shift_meV": -13, "shift_at_300_K_meV": -10}, "frohlich_coupling": {"hole": 0.6, "electron": 0.25}, "frohlich_binding_meV": {"hole": 10, "electron": 4}, "frohlich_mass_m_e": {"hole": 0.55, "electron": 0.074}, "mean_electronic_permittivity": 10.5, "mean_static_permittivity": 15.1, "mean_polar_phonon_meV": 16, "mean_phonon_meV": 20, "rms_displacement_along_one_axis_pm": {"Si": {"0 K": 4.9, "300 K": 9.4}, "Cu": {"0 K": 5.4, "300 K": 13.6}, "Se": {"0 K": 4.3, "300 K": 10.5}, "Hg": {"0 K": 4.5, "300 K": 15.4}}, "volume_change_in_a_learned_potential_percent": {"0 K": 0.48, "300 K": 0.94}, "axes_change_at_300_K_in_a_learned_potential_percent": {"a": 0.52, "b": 0.04, "c": 0.37}}, "ground_state": {"method": "r²SCAN", "program": "our DFT code", "energy_above_hull_meV_per_atom": 0, "band_gap_eV": 0.3, "band_gap_with_spin_orbit_eV": 0.28, "magnetic_order": "none"}, "notes_on_the_results": {"notes": ["A second learned potential, PET-MAD, gives its own expansion, likewise of a structure that it relaxed, which moves the gap by −14 meV at 0 K and −29 meV at 300 K, with a slope of −0.082 meV/K.", "Halving that mesh moves the shifts at 0 and 300 K by 10 and 5 meV, and the slope by 0.02 meV/K.", "The gap is narrower than any on which the supercell's one wave vector has been tested, so that may screen the vibrations wrongly.", "In VASP's runs for the vibrations, the gap between the wave vectors of the ground state's edges is 0.30 eV before any shift.", "The real gap of some compounds of Cu or Hg widens with warming. If this is such a crystal, even the slope's sign may be wrong. After our tests, and with our DFT code, this method gave PbTe +0.03 meV/K in all and −0.08 at a fixed lattice, against a measured +0.3 to +0.5 (quoted in arXiv:1809.02643)."]}, "run_times": {"this_property": ["Our DFT code, r²SCAN DFPT permittivity and Born charges with their ground state, 2 runs (16 atoms): 22 min (120 k-points, 2,352-point k-mesh for the field's response in a reduced basis) and 50 min (420 k-points, 3,584-point k-mesh for the field's response in a reduced basis) on 32 vCPUs (AMD EPYC).", "The learned potential PET-OMAD, relaxation, and quasi-harmonic phonons in supercells (16-atom unit cell): 2.5 min on 4 vCPUs (AMD EPYC).", "Our DFT code, r²SCAN single point, 7 runs (16 atoms, 120 k-points): 26 to 28 s each on 4 vCPUs (AMD EPYC), summing to 3.1 min.", "Our DFT code, r²SCAN single point with band energies, 7 runs (16 atoms, 72 k-points, bands at 46 k-points): 18 to 41 s each on 16 vCPUs, summing to 2.8 min.", "Our DFT code, r²SCAN single point with band energies, 3 runs (16 atoms, 72 k-points, bands at 4 k-points): 68 to 72 s each on 4 vCPUs (AMD EPYC), summing to 3.5 min.", "The learned potential PET-MAD, relaxation, and quasi-harmonic phonons in supercells (16-atom unit cell): 3.4 min on 4 vCPUs (AMD EPYC)."]}}